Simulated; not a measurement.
{"formula": "Nb3Mo4", "space_group": "R-3", "property": "optical response and colour of a metal", "method": {"name": "r²SCAN", "program": "dft", "known_error": "In our tests on 21 metals, its reflectance near 633 nm missed the measured one by 4 percentage points in the median, but by 19 to 28 in copper, TiN and AuAl₂, and in an earlier test by 38 in VN."}, "notes": ["The spectrum is that of independent particles, without local fields or spin–orbit coupling. The free electrons' damping isn't calculated, but taken as 0.1 eV. The transitions between bands are smeared by 0.1 eV, and their lifetimes, which would smooth peaks and dips, are left out.", "A reflectance is a flat surface's at normal incidence, and the colour is that of its mirror reflection in daylight. They and ε are means over polarisations. The film is free-standing and has that mean ε, and the sunlight is AM1.5G. The sphere is far smaller than the wavelength, and a value for a range is a mean over photon energy.", "The lowest plasmon is taken as the first energy at which ε₁ rises through zero with an ε₂ under 2, or under 5 if that zero is sharp. The strongest peak of energy loss can lie far higher. Over 8 eV ε₁ often grazes zero, so the plasmon can be many eV wide, and another zero could have counted. Its energy hasn't been tested against measurement."], "caution": "The crystal's structure or ground state is in some doubt; see the notes after the results.", "values": {"unscreened_plasma_energy_of_free_electrons_eV": 7.82, "polarisation_of_plasmon_and_onset": "none, as they are those of the mean ε", "lowest_plasmon_eV": 11.06, "interband_onset_eV": null, "reflectance_percent": {"450 nm": 58, "550 nm": 56, "633 nm": 58, "650 nm": 59}, "permittivity_at_633_nm": {"ε1": -3.1, "ε2": 22}, "interband_ε2": {"0.5 eV": 39, "0.75 eV": 34, "1 eV": 30, "1.25 eV": 32, "1.5 eV": 32, "2 eV": 21, "3 eV": 20, "5 eV": 21}, "plasmonic_quality_−ε1/ε2_at_633_nm": 0.14, "colour_CIELAB": {"L*": 80, "a*": 1, "b*": -1, "C*": 2}, "sunlight_absorbed_by_an_opaque_piece_percent": 32, "daylight_through_a_10_nm_film_percent": 18, "width_of_hyperbolic_range_eV": 0.0, "absorption_of_a_small_sphere_in_water_um2_per_um3": {"400 to 700 nm": 11, "700 to 1350 nm": 3.7}, "mean_interband_ε2_from_800_to_2500_nm": 33}, "structure": {"cell": {"a": 12.014, "c": 5.553}, "sites": [["Nb", "18f", 0.0479, 0.238, 0.1668], ["Mo", "3a", 0, 0, 0], ["Mo", "3b", 0, 0, 0.5], ["Mo", "18f", 0.0472, 0.2363, 0.666]], "relaxed_in": "r²SCAN", "starting_structure": "a calculated one from the Alexandria database"}, "ground_state": {"method": "r²SCAN", "program": "dft", "energy_above_hull_meV_per_atom": 10, "magnetic_order": "none"}, "notes_on_the_results": {"notes": ["The free electrons' plasma energy is 7.82 eV (7.8 across c and 7.9 along c). The mean ε₁ first rises through zero at 2.12 eV, but with an ε₂ of 23 that is too damped to count as a plasmon. The lowest zero that is sharp, or has little loss, is the plasmon at 11.06 eV.", "Up to 8 eV, the mean ε₂ of the transitions between bands has a local peak of 25 at 4.1 eV. It is already over 1 at 0.3 eV, the lowest energy that is looked at, so no onset is given. A clear window, in which it stays under 1 just above the plasmon, is looked for only where the plasmon lies under 5 eV.", "The absorption of a small sphere of it in water has no strong, clear peak between 0.5 and 5 eV, but rises to 24 μm² per μm³ by 5 eV. The sphere's plasmon needs ε₁ near −3.5 and a small ε₂.", "The remaining notes are on the crystal's structure and ground state.", "Another structure of this formula, one built by analogy with a form of Ta₃Mo₄, in space group I4/mmm, lies 7 meV per atom below the crystal."]}, "run_times": {"this_property": ["r²SCAN single point with independent-particle optics (14 atoms, 320 k-points, 237 bands, k·p interpolation between the k-points): 1.7 min on 16 vCPUs (AMD EPYC)."]}}